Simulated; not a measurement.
{"formula": "Sr2MnCrO6", "space_group": "Fm-3m", "property": "relaxed structure and formation energy", "method": {"name": "r²SCAN+U (U = 1.7 eV on Mn and 1 eV on Cr)", "program": "dft", "known_error": "On oxides and halides with a U in our tests, it missed measured formation enthalpies by 0.03 eV per atom and volumes by 1% on average. Its competing phases and elements may have used any of our builds. Put on one zero, their energies agreed within 0.13 meV per atom in nine of ten, but about one magnetic run in fifty ended in another state."}, "notes": ["A learned potential took the relaxation's first steps, and DFT finished it. No distortion of lower symmetry was looked for, except any that an order of spins or orbitals brings, so the crystal may be unstable against one.", "The hull is built from a list of measured and predicted phases of these elements, in the same method. Most of those were relaxed by a learned potential and then loosely by DFT, which in a few left the potential's cell as it was.", "The energies of the metals with a U, and of O₂, F₂ and Cl₂, each have a shift that is fitted to measured formation enthalpies.", "The states at the Fermi level are averaged over about 0.1 eV.", "The formation energy is relative to fcc Sr (ferromagnetic in r²SCAN, unlike the real metal; the moments lower that metal by about 8 meV per Sr atom), Mn's fitted energy, Cr's fitted energy and O₂'s fitted energy.", "r²SCAN+U can choose the wrong magnetic order, or give one to a crystal that really has none."], "caution": "Some of these results are doubtful; see the notes after them.", "values": {"formation_energy_eV_per_atom": -2.571, "energy_above_hull_meV_per_atom": 37, "band_gap_eV": 0.0, "states_at_fermi_level_per_eV_per_atom": 0.19, "unenhanced_sommerfeld_coefficient_mJ_per_K2_per_mol_of_atoms": 0.45, "density_g_per_cm3": 5.68, "volume_Å3_per_atom": 11.05, "magnetic_order": "ferrimagnetic", "kind_of_order_is_decided_in_this_method": true, "net_moment_μB_per_formula_unit": 1.0, "dimensions_of_bonding": 3, "is_polar": false, "nearest_neighbours_Å": {"Mn–O": 1.89, "Cr–O": 1.91, "Sr–O": 2.69}, "neighbours": {"Sr": "12 O at 2.69 Å [SrO₁₂ cuboctahedron]", "Mn": "6 O at 1.89 Å [MnO₆ octahedron]", "Cr": "6 O at 1.91 Å [CrO₆ octahedron]", "O": "1 Mn at 1.89 Å, 1 Cr at 1.91 Å (Mn–O–Cr 180°) and 4 Sr at 2.69 Å"}, "shortest_distances_of_other_pairs_Å": {"Sr–Mn": 3.3, "Sr–Cr": 3.3, "Sr–Sr": 3.81, "Mn–Cr": 3.81}, "lowest_mixture_of_other_formulas": [{"formula": "SrMnO3", "space_group": "C222_1", "share_of_atoms": 0.5, "formation_energy_eV_per_atom": -2.551, "structure_is_from": "the Materials Project"}, {"formula": "Sr3Cr2O8", "space_group": "C2", "share_of_atoms": 0.325, "formation_energy_eV_per_atom": -2.668, "structure_is_from": "the Materials Project"}, {"formula": "SrCr2O4", "space_group": "Pmmn", "share_of_atoms": 0.175, "formation_energy_eV_per_atom": -2.66, "structure_is_from": "the Materials Project"}], "energy_above_that_mixture_meV_per_atom": 37}, "structure": {"cell": {"a": 7.617}, "sites": [["Sr", "8c", 0.25, 0.25, 0.25], ["Mn", "4a", 0, 0, 0], ["Cr", "4b", 0.5, 0.5, 0.5], ["O", "24e", 0.2487, 0, 0]], "relaxed_in": "r²SCAN+U (U = 1.7 eV on Mn and 1 eV on Cr)", "before_relaxation": {"source": "a calculated one from the Alexandria database", "space_group": "C2/m", "cell": {"a": 9.548, "b": 5.438, "c": 5.485, "beta": 124.9}, "sites": [["Sr", "4i", 0.25, 0, 0.7479], ["Mn", "2a", 0, 0, 0], ["Cr", "2d", 0, 0.5, 0.5], ["O", "4i", 0.2458, 0, 0.2011], ["O", "8j", 0.0243, 0.2507, 0.2768]]}}, "notes_on_the_results": {"notes": ["The crystal's relaxation began in space group C2/m with 10 atoms in the primitive cell, and ended within 0.03 Å of the higher symmetry of space group Fm-3m.", "Through its 12 O, Sr shares faces with 6 Sr, 4 Mn and 4 Cr, and corners with 12 Sr. Through its 6 O, Mn shares faces with 8 Sr, and corners with 6 Cr. Through its 6 O, Cr shares faces with 8 Sr, and corners with 6 Mn.", "Another structure of this formula, one from the Materials Project in space group Cmme, is level with the crystal, and has nearly the same volume.", "Occupations of the d shells' natural orbitals, out of 1 for each spin, with U = 1 eV on Cr and 1.7 eV on Mn: Mn, majority 0.99 × 3, 0.44 × 2 and minority 0.31 × 2, 0.18 × 3; Cr, majority 0.94 × 2, 0.54, 0.37 × 2 and minority 0.30 × 2, 0.21, 0.18 × 2.", "The electrons with a U may settle in several states, and this is the lowest that a search found in this cell.", "It has no gap, as the valence and conduction bands overlap, by at least 0.55 eV.", "The crystal comes out as a metal with its U, which suits insulators: a U favours moments, and an order of charges or orbitals that would open a gap can be missed."]}, "run_times": {"relaxation_and_ground_state": ["The learned potential PET-OMat, first guess at the structure, which DFT may not use (10 atoms): 10 s on 4 vCPUs (AMD EPYC).", "r²SCAN+U single point, 28 runs: from 9 s (10 atoms, 120 k-points, light settings) to 37 s (20 atoms, 60 k-points, spin-polarised, light settings) on 4 vCPUs (AMD EPYC), summing to 7.7 min.", "r²SCAN+U single point, 9 runs (spin-polarised): from 10 s (20 atoms, 90 k-points, light settings) to 16 s (10 atoms, 384 k-points) on 16 vCPUs (AMD EPYC), summing to 1.9 min.", "r²SCAN+U search for the lowest filling of the orbitals, 2 runs (10 atoms, 3×3×3 k-mesh, spin-polarised, light settings): 10 to 59 s each on 4 vCPUs (AMD EPYC).", "r²SCAN+U single point (10 atoms, 72 k-points, spin-polarised): 32 s on 4 vCPUs (AMD EPYC).", "r²SCAN+U relaxation, 5 runs (10 atoms, spin-polarised): from 16 s (180 k-points, 4 steps) to 48 s (7×7×7 k-mesh, 12 steps) on 16 vCPUs (AMD EPYC), summing to 2.2 min.", "r²SCAN+U single point with band energies, 4 runs (10 atoms, 9×9×9 k-mesh, spin-polarised): from 16 s (bands at 5 k-points) to 26 s (bands at 476 k-points) on 16 vCPUs (AMD EPYC), summing to 81 s.", "Together these used 2.1 vCPU-hours."]}}